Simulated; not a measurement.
{"film": "amorphous In–Ga–Zn oxide (In:Ga:Zn = 3:2:1)", "defect": "an oxygen vacancy", "method": "Plane-wave PAW DFT in VASP 6.6.1, with the potentials In_d, Ga_d_GW, Zn, O and H, at 450 eV, in a periodic amorphous cell of about 72 metal atoms, made self-consistent at the one k-point (¼, ¼, ¼). Each run begins with a rough one in PBEsol, which in a charged cell gives a BRMIX warning, as it starts from neutral atoms. Every run is a single point at a structure that r²SCAN relaxed in our DFT code, in a cell that a learned potential had quenched. A defect's structure is a minimum from a search about one site. It needn't be the lowest there, nor its charge the stable one. The cell has one defect for about 100 O, and a uniform background cancels any charge. Its O are matched to the perfect film's by the least movement, which also names any vacant site, and a distance from the defect is from the nearest of that site and its H. r²SCAN and LAK are meta-GGAs, and HSE06 is a screened hybrid. A shift is a core electron's binding energy, as XPS sees it, less its element's mean in the perfect cell. An initial-state shift has no hole, and is that of the depth of r²SCAN's 1s level, for the metals too. A shift with the hole comes from the cost in total energy of taking an electron from one atom's O 1s, In 3d, Ga 2p or Zn 2p shell and out of the cell, while the valence electrons relax, without spin, and the atoms and the other core electrons are held. That cost less the 1s level's depth is set against its mean over eight O, or two atoms of that metal, drawn at random from the perfect cell, and the difference is added to the initial-state shift. A defect's cell is aligned with the perfect one on the levels of the half of the atoms that lie furthest from the defect. The atoms described are any hydroxyl's O, the nearest metal to any H on metal and, where electrons are trapped, the nearby metal or pair of metals whose spheres gain most s electrons in r²SCAN. Beside an H, those must also match the metals that hold the electrons in our DFT code. If that leaves no O or no metal, the most changed one is added, which is that within 4 Å whose 1s level the defect moves most, up or down. In, Ga and Zn count as bonded to O within 2.65, 2.35 and 2.5 Å, and to H within 2.45, 2.2 and 2.25, and H to O within 1.3.", "film's_making": "The film is modelled by 8 cubic, periodic and stoichiometric cells of 174 atoms, with no surface and no hydrogen of their own. A learned potential cooled each from a melt, at 10 K/ps from 1,900 to 700 K, at no pressure. r²SCAN relaxed the cells to zero pressure, though a cube keeps a shear stress of about 1 GPa, and aged them: it put a vacancy (neutral, and +2) or a proton at each O, or a hydride beside each metal atom, relaxed, undid that and relaxed again, and kept any form that was over 0.04 eV lower with no O–O or metal–metal bond. A wider search can still find lower ones. A sputtered or ALD film isn't made so, and its structure may differ.", "known_errors": "An initial-state shift can have the wrong sign beside a defect: in our first 450 or so defects, r²SCAN's hole added 0.4 to 1.0 eV at a hydroxyl, and took 0.3 to 1.0 eV from a metal with trapped electrons, 0.2 ± 0.1 from a hydride's metal and 0.1 ± 0.2 from an O beside a vacancy. Beside a charged defect that was alone, with no free carriers, the shifts would be roughly 0.2 eV higher for each positive charge and lower for each negative one, which can be 100% of them, and that isn't added. The few drawn atoms leave the zero of the shifts with a hole unsure by about 0.04 eV, or 8% of a shift of 0.5 eV. In five defects' cells, a cutoff of 600 eV or four k-points moved r²SCAN's shifts by at most 0.01 eV, or 2% of their mean size. Between gases, such shifts were within about 5% of those of PySCF with all electrons, though each metal had only two or three gases. No larger cell was tried, and no second code has repeated a film.", "lab_check": "Against hydroxyls' measured O 1s shifts in eight crystalline hydroxides and oxyhydroxides, r²SCAN's were 14% (0.16 eV) off on average, mostly too small, which passes our bar of 25%. LAK's and HSE06's were 12% off. In amorphous InGaZnO₄, ZnGa₂O₄ and ZnAl₂O₄, seven separations of O 1s from a metal's line, less the same in that metal's own oxide, were 92% (0.23 eV) off in r²SCAN, which misses that bar, though the sources themselves scatter by 0.1 to 0.3 eV. The shifts of metal–metal bonds in GaSe and InSe had the right sign and were 33% too small, but are too few for a test. No shift at a vacancy or a hydride was checked.", "series": "XPS shifts: oxygen vacancies in amorphous In–Ga–Zn oxide (In:Ga:Zn = 3:2:1)", "cell": {"name": "cell 8, site 107", "atoms_with_no_defect": "In36 Ga24 Zn12 O102", "side_Å": 13.08, "film's_density_g/cm³": 6.15}, "charge": "0", "metals_about_the_vacant_site_in_the_perfect_film": "InGaZn2", "atoms_within_4_Å_of_the_defect_or_described_below,_by_their_numbers_in_this_cell,_xyz_in_Å": "the vacant site: 0.00 0.00 0.00; In 17: -0.80 1.37 -0.71; Zn 62: -1.07 -0.78 1.31; Zn 65: 1.28 1.02 1.49; Ga 54: 0.59 -1.11 -2.24; O 91: 0.57 -2.43 -0.89; O 140: 0.27 -0.21 2.67; O 89: 0.16 0.72 -2.62; O 116: 0.01 2.62 1.08; O 153: 2.86 -0.06 0.93; O 115: -1.46 -1.47 -2.41; O 106: -2.72 0.19 1.75; O 107: -2.91 1.28 -1.11; O 112: -2.07 -2.49 0.99; O 87: 2.55 -0.68 -2.13; In 35: -1.52 -3.10 -0.99; Ga 57: 3.51 -0.98 -0.54; O 144: -0.72 3.41 -1.61; Ga 55: -3.84 0.52 0.33", "about_this_form": ["In r²SCAN this form's highest filled level lies 0.3 to 0.7 eV under the conduction edge. ", "The film doesn't go back once this defect is undone, so its changes include a lasting rearrangement."], "atoms": [{"line": "O 1s of atom 87", "is": "the most changed O within 4 Å", "neighbours_(and_how_many_O_each_metal_has)": "Ga at 1.88 Å (4 O), Ga at 2.01 Å (5 O), In at 2.13 Å (5 O), In at 2.45 Å (5 O)", "from_the_defect_Å": 3.39, "in_the_perfect_film": "Ga at 1.93 Å (4 O), Ga at 2.00 Å (5 O), In at 2.17 Å (5 O), In at 2.46 Å (5 O)", "moved_from_there_Å": 0.19, "initial-state_shift_in_r²SCAN_eV": 0.95, "of_which_the_change_from_the_perfect_film_eV": -0.41, "shift_with_the_hole_eV": {"r²SCAN": 0.82, "LAK": 0.83, "HSE06": 0.85}}, {"line": "In 3d of atom 17", "is": "a metal with a share of the trapped electrons", "neighbours": "O at 2.15, 2.23, 2.23 and 2.33 Å; nearest metal Zn at 2.97 Å", "from_the_defect_Å": 1.74, "in_the_perfect_film": "O at 2.06, 2.08, 2.10, 2.19 and 2.20 Å; nearest metal Ga at 3.01 Å", "moved_from_there_Å": 0.38, "s_electrons_gained_in_r²SCAN": 0.16, "initial-state_shift_in_r²SCAN_eV": 0.35, "of_which_the_change_from_the_perfect_film_eV": 0.08, "shift_with_the_hole_eV": {"r²SCAN": -0.34, "LAK": -0.34, "HSE06": -0.42}}], "other_atoms_within_4_Å": {"columns": "the atom (and its neighbours), its distance from the defect in Å, its initial-state shift in r²SCAN, and the change in that from the perfect film, in eV", "rows": ["Zn 62 (3 O, was 4 O) 1.86 0.66 0.54", "Zn 65 (4 O, was 5 O) 2.21 0.40 0.49", "Ga 54 (5 O) 2.57 0.55 0.09", "O 91 (InGa2) 2.65 0.41 0.34", "O 140 (GaZn3) 2.69 0.28 0.29", "O 89 (In2Ga2) 2.72 0.35 0.11", "O 116 (InGaZn2) 2.83 0.46 -0.08", "O 153 (Ga2Zn) 3.00 0.22 0.13", "O 115 (In3Ga) 3.18 0.57 0.05", "O 106 (InGaZn) 3.24 -0.18 0.02", "O 107 (In2Ga) 3.37 0.05 -0.29", "O 112 (In3Zn) 3.38 0.06 0.03", "In 35 (5 O) 3.59 -0.04 0.07", "Ga 57 (4 O) 3.68 0.33 -0.12", "O 144 (In2GaZn) 3.84 0.36 -0.18", "Ga 55 (4 O) 3.89 -0.23 -0.04"]}, "initial-state_shifts_in_r²SCAN_of_the_cell's_101_O": {"mean_change_from_the_perfect_film_of_the_11_within_4_Å_eV": 0.0, "greatest_eV": {"here": 0.95, "at_the_same_sites_in_the_perfect_film": 1.36}, "number_over_+0.8_eV": {"here": 2, "at_the_same_sites_in_the_perfect_film": 2}}, "mean_seconds_for_one_hole_on_16_vCPUs,_with_the_last_two_starting_from_r²SCAN's_orbitals": {"the start in PBEsol": 322, "r²SCAN": 513, "LAK": 596, "HSE06": 3347}, "run_times": ["r²SCAN ground state, with core levels and field gradients, in VASP, 2 runs (173 to 174 atoms): 703 to 940 s each on 16 vCPUs (AMD EPYC, Intel Xeon).", "single points with a core hole in r²SCAN, then LAK, then HSE06, in VASP, 2 runs (173 atoms): 4,411 to 5,147 s each on 16 vCPUs (AMD EPYC).", "LAK ground state, with core levels and field gradients, in VASP (173 atoms): 727 s on 16 vCPUs (AMD EPYC).", "HSE06 ground state, with core levels and field gradients, in VASP (173 atoms): 2,559 s on 16 vCPUs (Intel Xeon)."]}